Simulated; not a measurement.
{"formula": "C12H21NO2", "space_group": "Cc", "property": "effective masses", "method": {"name": "r²SCAN+rVV10 without spin–orbit coupling or phonons, as the bare bands' conductivity masses, averaged over each edge's carriers at 300 K", "program": "The DFT code and BoltzTraP2 26.3.1"}, "notes": ["A carrier's mass is the harmonic mean over directions.", "The distance to the next band is the least at one k-point, among the states within 0.1 eV of the edge.", "Values are capped at 50 mₑ. A heavier mass is only rough, and the interpolation's noise can make it far too light.", "The remaining notes are on the crystal's structure and ground state.", "In a crystal of molecules, the gap in r²SCAN+rVV10 was typically 35 to 45% narrower than by G₀W₀ in our tests."], "structure": {"cell": {"a": 6.698, "b": 20.141, "c": 8.355, "beta": 102.48}, "sites": [["C", "4a", 0, 0.0398, 0], ["C", "4a", 0.0017, 0.1981, 0.752], ["C", "4a", 0.0628, 0.4559, 0.3432], ["C", "4a", 0.0743, 0.1393, 0.2369], ["C", "4a", 0.0805, 0.1391, 0.8624], ["C", "4a", 0.144, 0.3519, 0.1919], ["C", "4a", 0.2004, 0.38, 0.6646], ["C", "4a", 0.2286, 0.4123, 0.2976], ["C", "4a", 0.3149, 0.3205, 0.1215], ["C", "4a", 0.3836, 0.356, 0.5996], ["C", "4a", 0.4171, 0.3952, 0.4417], ["C", "4a", 0.4691, 0.1279, 0.5517], ["H", "4a", -0.012, 0.2717, 0.2201], ["H", "4a", 0.0154, 0.4116, 0.9782], ["H", "4a", 0.0519, 0.1705, 0.3382], ["H", "4a", 0.0577, 0.3684, 0.5791], ["H", "4a", 0.1003, 0.0888, 0.2838], ["H", "4a", 0.1246, 0.2144, 0.6937], ["H", "4a", 0.1299, 0.4929, 0.4343], ["H", "4a", 0.1342, 0.1015, 0.7872], ["H", "4a", 0.212, 0.154, 0.9571], ["H", "4a", 0.2107, 0.1568, 0.1983], ["H", "4a", 0.2011, 0.354, 0.7791], ["H", "4a", 0.2072, 0.4333, 0.6893], ["H", "4a", 0.2411, 0.283, 0.4689], ["H", "4a", 0.2534, 0.2772, 0.0478], ["H", "4a", 0.3007, 0.442, 0.2156], ["H", "4a", 0.3593, 0.357, 0.0385], ["H", "4a", 0.3361, 0.1109, 0.5954], ["H", "4a", 0.4246, 0.1707, 0.4718], ["H", "4a", 0.4674, 0.26, 0.324], ["H", "4a", 0.4795, 0.0175, 0.7355], ["H", "4a", 0.451, 0.0723, 0.8917], ["O", "4a", 0.0657, 0.3048, 0.2939], ["O", "4a", 0.3581, 0.2869, 0.563], ["N", "4a", 0.0618, 0.0122, 0.5433]], "relaxed_in": "r²SCAN+rVV10", "starting_structure": "a measured one from the Crystallography Open Database"}, "values": {"electron_mass_mₑ": 3.0, "electron_masses_by_direction_mₑ": {"along b": 1.8, "at 10° from [101]": 3.2, "at 21° from a": 7.5}, "electron_density_of_states_mass_mₑ": 2.9, "effective_density_of_conduction_states_at_300_K_per_cm3": 1.3e+20, "conduction_bottom_at": "Γ", "distance_to_the_next_conduction_band_eV": 0.13, "hole_mass_mₑ": 8.6, "hole_masses_by_direction_mₑ": {"at 2° from [10−1]": 4.0, "along b": 12, "at 14° from [101]": "over 50"}, "hole_density_of_states_mass_mₑ": 10, "effective_density_of_valence_states_at_300_K_per_cm3": 8e+20, "valence_top_at": "Γ", "distance_to_the_next_valence_band_eV": 0.01}, "ground_state": {"method": "r²SCAN+rVV10", "program": "dft", "energy_above_hull_meV_per_atom": 119, "magnetic_order": "none"}, "notes_on_the_results": {"notes": ["Holes, whose edge lies at Γ: 3.95 mₑ at 2° from [10−1], 11.8 along b and 93 at 14° from [101], with a harmonic mean of 8.62. Their density-of-states mass, with all bands and valleys, is 10.1 mₑ. At the edge's own wavevector, the next band lies 0.31 eV lower. Among the states within 0.1 eV of the edge, that vertical distance falls to about 0.01 eV.", "The remaining notes are on the crystal's structure and ground state.", "Its volume ends 8% smaller than in the measured structure from which it began. The calculation leaves out thermal and zero-point expansion."], "on_the_method": {"known_error": "We have no test on crystals of molecules or on bands as narrow as its electrons' and holes', whose masses depend strongly on the functional, and whose real carriers often hop as small polarons."}}, "run_times": {"this_property": ["r²SCAN+rVV10 single point with band energies, 5 runs (72 atoms, 20 k-points): from 33 s (bands at 38 k-points) to 3.0 min (bands at 259 k-points) on 16 vCPUs (Intel Xeon), summing to 9.2 min.", "BoltzTraP2, band interpolation and Boltzmann transport (72 atoms, 9 bands, 513 irreducible k-points): 5 s on 4 vCPUs (AMD EPYC).", "Together these used 2.5 vCPU-hours."]}}